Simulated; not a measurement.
{"formula": "Fe2RhPt3", "space_group": "Cmmm", "property": "plasma frequency and Fermi velocity", "method": {"name": "r²SCAN", "program": "The DFT code and BoltzTraP2 26.3.1", "known_error": "In our tests on 28 metals, its plasma frequencies missed the measured ones by 13% in the median and were mostly too high, most of all in the magnets Fe and FeSn, at 1.7 and 2.6 times the measured."}, "notes": ["BoltzTraP2 interpolated the bands from 2621 irreducible k-points. The sums over the Fermi surface are at 300 K, without spin–orbit coupling. The plasma frequency is Drude's, unscreened. All electrons are taken to have one mean free path λ, which isn't calculated. Correlations that make electrons heavier are left out.", "These are the figures of the magnetic order that is given, and can change much with that order.", "The remaining notes are on the crystal's structure and ground state.", "r²SCAN puts the magnetic metals Cr, Fe and Co too low in energy beside many of their compounds, so one that has been made can seem unstable, most of all where that element is among its competing phases.", "The magnetic orders were compared without spin–orbit coupling, which is strong on Rh, and can change which is lowest.", "r²SCAN can give a metal moments that are too large, or that the real one lacks, and can choose the wrong order."], "structure": {"cell": {"a": 3.847, "b": 11.552, "c": 3.838}, "sites": [["Fe", "4i", 0, 0.3365, 0], ["Rh", "2a", 0, 0, 0], ["Pt", "2c", 0.5, 0, 0.5], ["Pt", "4j", 0, 0.1683, 0.5]], "relaxed_in": "r²SCAN", "starting_structure": "a calculated one from the Alexandria database"}, "values": {"plasma_frequency_eV": 4.98, "rms_fermi_velocity_1e5_m_per_s": 4.17, "resistivity_times_mean_free_path_1e-16_ohm_m2": 10.5, "lowest_plasma_frequency_eV": 4.16, "highest_plasma_frequency_eV": 5.84, "resistivity_times_mean_free_path_along_best_axis_1e-16_ohm_m2": 7.39, "resistivity_times_mean_free_path_along_worst_axis_1e-16_ohm_m2": 14.3, "spin_polarisation_of_current_percent": 46}, "ground_state": {"method": "r²SCAN", "program": "dft", "energy_above_hull_meV_per_atom": 11, "magnetic_order": "ferromagnetic"}, "notes_on_the_results": {"notes": ["The plasma frequency is 5.84 eV along a, 4.80 along b and 4.16 along c, with a root mean square of 4.98.", "The resistivity times λ is 7.39 × 10⁻¹⁶ Ω m² along a, 12.3 along b and 14.3 along c, with a harmonic mean of 10.5.", "The mean plasma frequency is 4.26 eV for the majority spin and 2.58 eV for the minority spin, which add in squares. In these sums the two spins have 0.20 and 0.58 states per eV and atom, with root-mean-square velocities of 7.04 and 2.51 × 10⁵ m/s. With one relaxation time, the current's spin polarisation is 46%, in favour of the majority spin."]}, "run_times": {"this_property": ["r²SCAN single point with band energies, 12 runs (6 atoms, 1,080 k-points, spin-polarised): from 18 s (bands at 156 k-points) to 26 s (bands at 524 k-points) on 16 vCPUs (AMD EPYC), summing to 4.2 min.", "BoltzTraP2, band interpolation and Boltzmann transport, 4 runs (6 atoms, 14 bands): from 31 s (156 irreducible k-points) to 89 s (2,621 irreducible k-points) on 4 vCPUs (AMD EPYC), summing to 3.2 min.", "Together these used 80 vCPU-minutes."]}}